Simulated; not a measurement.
{"formula": "Li2In2GeSe6", "space_group": "Cc", "property": "electronic permittivity and Born charges", "method": {"name": "HSE06 perturbation theory, with the ions held, on the structure from r²SCAN+rVV10", "program": "dft", "known_error": "In our tests of HSE06 on 19 crystals without moments, the electronic permittivity was typically 2% from the measured one, and at worst 35% too low."}, "notes": ["Those differ slightly, which adds to the error of any difference between the runs, and can by itself fail a check.", "The indices and the reflectance, at normal incidence, hold well below the gap and above the vibrations, and the polarisability is by Clausius and Mossotti's relation. A single permittivity is a mean over directions, and the single index and the reflectance follow from the mean electronic permittivity. The principal indices are listed lowest first, and the birefringence is their spread.", "Tensors have x along a and y in the plane of a and b, and a Born tensor is that of the atom at its site's listed position, with a row for each direction of the field. An element's sites are numbered in the structure's order.", "The structure's stability wasn't tested in HSE06.", "The remaining notes are on the crystal's structure and ground state.", "The gap in r²SCAN+rVV10 is typically 20 to 30% too narrow, by our tests."], "caution": "Some of these results are doubtful; see the notes after them.", "structure": {"cell": {"a": 12.762, "b": 7.449, "c": 12.694, "beta": 110.04}, "sites": [["Li", "4a", 0, 0.1005, 0], ["Li", "4a", 0.211, 0.2947, 0.6676], ["In", "4a", 0.0234, 0.4068, 0.3142], ["In", "4a", 0.3458, 0.0702, 0.0102], ["Ge", "4a", 0.275, 0.2336, 0.2517], ["Se", "4a", 0.0182, 0.2549, 0.4971], ["Se", "4a", 0.1965, 0.2623, 0.0577], ["Se", "4a", 0.2031, 0.9775, 0.3061], ["Se", "4a", 0.2299, 0.4859, 0.3371], ["Se", "4a", 0.3972, 0.2301, 0.6235], ["Se", "4a", 0.4684, 0.2491, 0.3031]], "relaxed_in": "r²SCAN+rVV10", "starting_structure": "a measured one from the Crystallography Open Database"}, "values": {"electronic_permittivity": 5.71, "refractive_index": 2.39, "principal_refractive_indices": [2.304, 2.399, 2.465], "birefringence": 0.16, "reflectance_below_the_gap": 0.168, "electronic_polarisability_Å3_per_formula_unit": 41.3, "electronic_permittivity_tensor": [[5.85, 0, -0.15], [0, 5.31, 0], [-0.15, 0, 5.98]], "born_charges_e": [{"site": "Li1", "mean": 1.24, "tensor": [[1.21, 0.15, 0.19], [-0.24, 1.37, -0.07], [0.07, 0.19, 1.14]]}, {"site": "Li2", "mean": 1.19, "tensor": [[1.15, -0.11, 0.03], [-0.3, 1.25, -0.11], [0.11, -0.12, 1.17]]}, {"site": "In1", "mean": 2.73, "tensor": [[3.09, -0.14, -0.19], [-0.52, 2.12, -0.16], [-0.02, -0.06, 2.98]]}, {"site": "In2", "mean": 2.69, "tensor": [[2.74, -0.05, -0.1], [-0.04, 2.22, 0.17], [-0.57, -0.38, 3.11]]}, {"site": "Ge", "mean": 2.59, "tensor": [[2.59, -0.52, -0.7], [-0.33, 2.4, 0.14], [-0.17, -0.46, 2.78]]}, {"site": "Se1", "mean": -1.83, "tensor": [[-1.98, 0.14, 0.18], [0.22, -1.62, 0.23], [0.24, 0.17, -1.9]]}, {"site": "Se2", "mean": -1.73, "tensor": [[-1.61, 0.26, 0.36], [0.37, -1.15, -0.1], [0.39, -0.14, -2.42]]}, {"site": "Se3", "mean": -1.72, "tensor": [[-1.21, -0.19, 0.13], [-0.11, -1.86, 0.49], [0.01, 0.42, -2.08]]}, {"site": "Se4", "mean": -1.73, "tensor": [[-2.3, 0.41, 0.32], [0.62, -1.71, -0.12], [0.19, -0.1, -1.17]]}, {"site": "Se5", "mean": -1.72, "tensor": [[-1.55, -0.1, 0.03], [-0.14, -1.49, -0.06], [0.01, -0.2, -2.11]]}, {"site": "Se6", "mean": -1.72, "tensor": [[-2.14, 0.65, -0.24], [0.48, -1.54, -0.13], [-0.26, -0.1, -1.48]]}]}, "ground_state": {"method": "r²SCAN+rVV10", "program": "dft", "energy_above_hull_meV_per_atom": 5, "magnetic_order": "none"}, "notes_on_the_results": {"notes": ["The field's k-mesh was a little too coarse. So HSE06's response is corrected by two thirds of the change that r²SCAN shows from that mesh to a converged one, since HSE06's electronic permittivity changed by about that share in our tests. Uncorrected, the mean electronic permittivity is 5.60."]}, "run_times": {"this_property": ["HSE06 single point (22 atoms, 15 k-points): 61 s on 16 vCPUs (Intel Xeon).", "HSE06 DFPT permittivity and Born charges with their ground state (22 atoms, 15 k-points): 49 min on 32 vCPUs (Intel Xeon).", "r²SCAN DFPT permittivity and Born charges with their ground state (22 atoms, 15 k-points): 5.1 min on 16 vCPUs (Intel Xeon).", "r²SCAN DFPT permittivity and Born charges with their ground state (22 atoms, 30 k-points, 75-point k-mesh for the density and further k-points of its own for the field's response): 4.3 min on 16 vCPUs (Intel Xeon).", "Together these used 29 vCPU-hours."]}}